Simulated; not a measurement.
{"material": "PdTe on β-Ga₂O₃(100)", "family": "contacts to zinc oxide and gallium oxide", "design": {"semiconductor": "beta-Ga2O3", "face": "(100)", "contact": "PdTe"}, "name": "PdTe on β-Ga₂O₃(100)", "semiconductor": "beta-Ga2O3", "semiconductor_face": "(100)", "contact": "PdTe", "contact_structure": "relaxed from COD 1538227", "contact_space_group": "P6_3/mmc", "spin": "none, so any magnetic order is left out", "terminating_element": null, "segregated_element": null, "method": "Periodic cells of alternating semiconductor and contact, each with two interfaces and its own orientation of the contact, which takes the strain. The learned potential PET-MAD chose each cell's endings and arrangement. The DFT code then relaxed all but the semiconductor's middle in r²SCAN (PAW, 480 eV). A barrier joins r²SCAN's Fermi level to the bulk's HSE06 band edges through the electrostatic potential in that middle. It and the interface energy are means of the cell's two interfaces. The interface energy is against the bulk semiconductor and the strained contact, whose strain energy is the learned potential's, at the chemical potentials given, which are in the middle of any range that is left free, and against the pure element for any added atoms. That with no reservoir has each cell at the potentials that favour it least, of those that the two crystals allow. A relaxation has settled once its forces are under 0.12 eV/Å and the next step promises under 0.03 eV, or once they are under 0.35 eV/Å and two steps have gained under 0.03 eV.", "check_against_measurements": {"summary": "This method failed its comparison with measurements on such contacts. Against published electron barriers of 28 contacts on ZnO and β-Ga₂O₃, it was 0.57 eV off (root mean square), and 0.28 eV too low on average. The difference between two contacts was 0.75 eV off, which is worse than the 0.25 eV of predicting none, as it makes barriers vary with the metal far more than measured ones do. Compounds and interface energies are unchecked. That comparison came before the search was made to favour stoichiometric faces, and a rerun of most of its cases was still worse than predicting none. The calculated gaps of ZnO and β-Ga₂O₃ are only 2.50 and 4.19 eV, against a measured 3.35 (as quoted in Allen's thesis, University of Canterbury, 2008) and 4.88 (as quoted by Mock et al., Physical Review B 96, 245205, 2017), so hole barriers are probably too low. So these values are this method's, and aren't known to be a real contact's.", "properties": {}}, "notes": ["with one cell, the barrier is that of the arrangement found, and another search could give a different one", "every interface is clean and at 0 K; the search lets the outer 3 to 4 Å of each crystal mix, which for a reactive metal can take up most or all of the contact, as that may be only 11 Å thick", "the search is short and can miss the lowest arrangement, and the barriers have no image lowering or band bending", "the k-mesh is shifted to leave out the zone's centre, so states at a band's very edge aren't sampled; a negative barrier means that the Fermi level lies in the band, and its size is rough", "in choosing the cells, any more or less O than a stoichiometric face has was priced at whichever end of the semiconductor's range of chemical potentials favours it least"], "caution": "Some of these results are doubtful; see the notes after them.", "electron_barrier_eV": 1.02, "hole_barrier_eV": 3.17, "hse06_band_gap_eV": 4.19, "interface_energy_J_per_m2": 1.04, "interface_energy_with_no_reservoir_J_per_m2": 1.28, "values_are": "means over the cells", "cells_without_a_result": 0, "barrier_standard_error_eV": 0.27, "barrier_standard_error_is": "from the 0.27 eV by which such a contact's cells usually scatter", "chemical_potentials_against_the_elements_eV": {"Ga": -2.61, "O": -1.74, "Pd": -0.36, "Te": -0.36}, "cells": [{"contact_face": "(10-10)", "contact_strains_percent": [1.2, -3.1], "area_angstrom2": 70.6, "formula": "Ga64O96Pd18Te24", "electron_barrier_eV": 1.02, "hole_barrier_eV": 3.17, "interface_energy_J_per_m2": 1.04, "k_mesh": [6, 2, 1], "largest_force_eV_per_angstrom": 0.076, "relaxation_settled": true, "thickest_mixed_layer_angstrom": 0.0, "contact_atoms": 42, "contact_atoms_over_3.6_angstrom_from_the_semiconductors": 36, "structure_from_the_learned_potential": {"lattice_angstrom": [[0.0, 5.808, 0.0], [-12.153, 0.0, 0.0], [4.589, 1.328, 40.061]], "species": ["Pd", "Pd", "Pd", "Pd", "Pd", "Pd", "Te", "Te", "Te", "Te", "Te", "Te", "O", "O", "O", "O", "O", "O", "O", "O", "Ga", "Ga", "Ga", "Ga", "Ga", "Ga", "Ga", "Ga", "O", "O", "O", "O", "O", "O", "O", "O", "Ga", "Ga", "Ga", "Ga", "Ga", "Ga", "Ga", "Ga", "O", "O", "O", "O", "O", "O", "O", "O", "O", "O", "O", "O", "O", "O", "O", "O", "Ga", "Ga", "Ga", "Ga", "Ga", "Ga", "Ga", "Ga", "O", "O", "O", "O", "O", "O", "O", "O", "Ga", "Ga", "Ga", "Ga", "Ga", "Ga", "Ga", "Ga", "O", "O", "O", "O", "O", "O", "O", "O", "O", "O", "O", "O", "O", "O", "O", "O", "Ga", "Ga", "Ga", "Ga", "Ga", "Ga", "Ga", "Ga", "O", "O", "O", "O", "O", "O", "O", "O", "Ga", "Ga", "Ga", "Ga", "Ga", "Ga", "Ga", "Ga", "O", "O", "O", "O", "O", "O", "O", "O", "O", "O", "O", "O", "O", "O", "O", "O", "Ga", "Ga", "Ga", "Ga", "Ga", "Ga", "Ga", "Ga", "O", "O", "O", "O", "O", "O", "O", "O", "Ga", "Ga", "Ga", "Ga", "Ga", "Ga", "Ga", "Ga", "O", "O", "O", "O", "O", "O", "O", "O", "Te", "Te", "Te", "Te", "Te", "Te", "Pd", "Pd", "Pd", "Pd", "Pd", "Pd", "Te", "Te", "Te", "Te", "Te", "Te", "Pd", "Pd", "Pd", "Pd", "Pd", "Pd", "Te", "Te", "Te", "Te", "Te", "Te"], "cartesian_positions_angstrom": [[-4.592, 4.434, -16.338], [-4.586, 1.455, -16.309], [-0.531, 4.411, -16.281], [-0.53, 1.464, -16.279], [-8.644, 4.408, -16.28], [-8.643, 1.466, -16.277], [-10.664, 0.034, -15.107], [-6.601, 0.026, -15.046], [-2.586, 0.017, -15.04], [-4.522, 2.969, -14.117], [-12.122, 2.937, -14.101], [-9.217, 2.939, -14.101], [-10.634, 1.686, -11.002], [-1.525, 1.688, -10.991], [-7.59, 1.687, -10.994], [-4.556, 1.689, -10.987], [-10.635, 4.205, -10.978], [-1.525, 4.205, -10.968], [-7.591, 4.205, -10.972], [-4.558, 4.205, -10.965], [-9.11, 2.944, -10.714], [-0.006, 2.944, -10.712], [-3.038, 2.945, -10.701], [-6.079, 2.944, -10.704], [-10.633, 0.048, -10.086], [-1.521, 0.048, -10.082], [-7.592, 0.048, -10.084], [-4.557, 0.048, -10.077], [-12.152, 0.061, -9.035], [-9.114, 0.062, -9.036], [-3.038, 0.062, -9.028], [-6.076, 0.062, -9.029], [-9.115, 2.914, -8.825], [-12.153, 2.914, -8.824], [-3.038, 2.915, -8.814], [-6.077, 2.915, -8.817], [-10.634, 2.949, -7.795], [-1.516, 2.949, -7.79], [-7.598, 2.949, -7.792], [-4.558, 2.949, -7.788], [0.001, 5.767, -7.064], [-9.116, 5.768, -7.065], [-3.038, 5.766, -7.062], [-6.078, 5.766, -7.062], [-10.633, 4.569, -6.964], [-1.517, 4.569, -6.961], [-7.597, 4.568, -6.962], [-4.557, 4.569, -6.959], [-10.634, 1.346, -6.874], [-1.518, 1.345, -6.872], [-7.597, 1.345, -6.872], [-4.558, 1.344, -6.871], [-3.038, 0.159, -5.05], [0.002, 0.159, -5.05], [-9.115, 0.159, -5.05], [-6.077, 0.159, -5.05], [-3.038, 2.77, -4.931], [0.0, 2.77, -4.931], [-9.115, 2.77, -4.931], [-6.076, 2.77, -4.931], [-1.519, 1.561, -4.864], [-10.634, 1.561, -4.864], [-7.596, 1.561, -4.864], [-4.557, 1.561, -4.864], [-3.038, 4.38, -4.054], [0.0, 4.38, -4.054], [-9.115, 4.38, -4.054], [-6.076, 4.38, -4.054], [-1.519, 4.423, -3.02], [-10.634, 4.423, -3.02], [-7.596, 4.423, -3.02], [-4.557, 4.423, -3.02], [-1.519, 1.426, -2.931], [-10.634, 1.426, -2.931], [-7.596, 1.426, -2.931], [-4.557, 1.426, -2.931], [0.0, 1.469, -1.897], [-9.115, 1.469, -1.897], [-6.076, 1.469, -1.897], [-3.038, 1.469, -1.897], [-1.519, 4.288, -1.087], [-10.634, 4.288, -1.087], [-7.596, 4.288, -1.087], [-4.557, 4.288, -1.087], [0.0, 3.079, -1.02], [-9.115, 3.079, -1.02], [-6.076, 3.079, -1.02], [-3.038, 3.079, -1.02], [0.0, 5.69, -0.913], [-9.115, 5.69, -0.913], [-6.076, 5.69, -0.913], [-3.038, 5.69, -0.913], [-1.519, 4.504, 0.913], [-10.634, 4.504, 0.913], [-7.596, 4.504, 0.913], [-4.557, 4.504, 0.913], [-1.519, 1.308, 1.02], [-10.634, 1.308, 1.02], [-7.596, 1.308, 1.02], [-4.557, 1.308, 1.02], [0.0, 0.099, 1.087], [-9.115, 0.099, 1.087], [-6.076, 0.099, 1.087], [-3.038, 0.099, 1.087], [-1.519, 2.918, 1.897], [-10.634, 2.918, 1.897], [-7.596, 2.918, 1.897], [-4.557, 2.918, 1.897], [0.0, 2.961, 2.931], [-9.115, 2.961, 2.931], [-6.076, 2.961, 2.931], [-3.038, 2.961, 2.931], [0.0, 5.772, 3.02], [-9.115, 5.772, 3.02], [-6.076, 5.772, 3.02], [-3.038, 5.772, 3.02], [-10.634, 0.006, 4.054], [-7.596, 0.006, 4.054], [-4.557, 0.006, 4.054], [-1.519, 0.006, 4.054], [0.0, 2.826, 4.864], [-9.115, 2.826, 4.864], [-6.076, 2.826, 4.864], [-3.038, 2.826, 4.864], [-10.634, 1.616, 4.931], [-7.596, 1.616, 4.931], [-4.557, 1.616, 4.931], [-1.519, 1.616, 4.931], [-10.634, 4.228, 5.05], [-7.594, 4.228, 5.051], [-4.558, 4.228, 5.052], [-1.52, 4.228, 5.051], [-12.152, 3.043, 6.872], [-9.113, 3.041, 6.873], [-3.039, 3.041, 6.874], [-6.076, 3.041, 6.874], [-0.001, 5.625, 6.962], [-9.113, 5.625, 6.964], [-3.041, 5.626, 6.966], [-6.077, 5.625, 6.967], [-1.522, 4.429, 7.062], [-10.634, 4.429, 7.061], [-7.596, 4.427, 7.064], [-4.559, 4.427, 7.065], [-12.151, 1.438, 7.788], [-3.038, 1.438, 7.793], [-9.11, 1.438, 7.791], [-6.074, 1.438, 7.795], [-1.516, 1.471, 8.816], [-10.631, 1.471, 8.815], [-7.593, 1.471, 8.824], [-4.556, 1.471, 8.825], [-1.52, 4.324, 9.031], [-10.636, 4.324, 9.03], [-7.595, 4.323, 9.036], [-4.559, 4.323, 9.037], [-0.001, 4.342, 10.081], [-3.037, 4.34, 10.086], [-9.117, 4.34, 10.083], [-6.077, 4.338, 10.089], [-1.518, 1.446, 10.703], [-10.632, 1.444, 10.701], [-7.6, 1.445, 10.712], [-4.551, 1.445, 10.714], [-12.151, 0.183, 10.974], [-9.117, 0.183, 10.968], [-3.032, 0.184, 10.971], [-6.076, 0.182, 10.98], [0.0, 2.7, 10.987], [-3.035, 2.7, 10.995], [-9.121, 2.7, 10.993], [-6.078, 2.699, 11.004], [-4.684, 1.318, 14.134], [-7.593, 1.296, 14.162], [-11.83, 1.46, 14.181], [-10.146, 4.118, 15.081], [-2.004, 4.226, 15.116], [-6.074, 4.215, 15.152], [-4.062, 5.663, 16.311], [-4.051, 2.789, 16.326], [-8.091, 2.779, 16.352], [-8.084, 5.63, 16.348], [-12.107, 5.661, 16.309], [-12.148, 2.828, 16.444], [-10.114, 1.299, 17.614], [-2.02, 1.319, 17.574], [-6.055, 1.36, 17.688], [-12.155, 4.266, 18.817], [-4.021, 4.249, 18.786], [-8.115, 4.25, 18.795], [-2.031, 2.807, 20.049], [-6.057, 2.811, 20.056], [-10.122, 2.811, 20.065], [-2.035, 5.716, 20.045], [-6.07, 5.716, 20.055], [-10.111, 5.712, 20.066], [-12.156, 1.373, 21.299], [-4.022, 1.357, 21.32], [-8.117, 1.369, 21.328], [-2.026, 4.268, 22.518], [-6.07, 4.271, 22.424], [-10.123, 4.268, 22.52]]}, "structure_relaxed_in_r2scan": {"lattice_angstrom": [[0.0, 5.808, 0.0], [-12.153, 0.0, 0.0], [4.588, 1.31, 40.035]], "species": ["Pd", "Pd", "Pd", "Pd", "Pd", "Pd", "Te", "Te", "Te", "Te", "Te", "Te", "O", "O", "O", "O", "O", "O", "O", "O", "Ga", "Ga", "Ga", "Ga", "Ga", "Ga", "Ga", "Ga", "O", "O", "O", "O", "O", "O", "O", "O", "Ga", "Ga", "Ga", "Ga", "Ga", "Ga", "Ga", "Ga", "O", "O", "O", "O", "O", "O", "O", "O", "O", "O", "O", "O", "O", "O", "O", "O", "Ga", "Ga", "Ga", "Ga", "Ga", "Ga", "Ga", "Ga", "O", "O", "O", "O", "O", "O", "O", "O", "Ga", "Ga", "Ga", "Ga", "Ga", "Ga", "Ga", "Ga", "O", "O", "O", "O", "O", "O", "O", "O", "O", "O", "O", "O", "O", "O", "O", "O", "Ga", "Ga", "Ga", "Ga", "Ga", "Ga", "Ga", "Ga", "O", "O", "O", "O", "O", "O", "O", "O", "Ga", "Ga", "Ga", "Ga", "Ga", "Ga", "Ga", "Ga", "O", "O", "O", "O", "O", "O", "O", "O", "O", "O", "O", "O", "O", "O", "O", "O", "Ga", "Ga", "Ga", "Ga", "Ga", "Ga", "Ga", "Ga", "O", "O", "O", "O", "O", "O", "O", "O", "Ga", "Ga", "Ga", "Ga", "Ga", "Ga", "Ga", "Ga", "O", "O", "O", "O", "O", "O", "O", "O", "Te", "Te", "Te", "Te", "Te", "Te", "Pd", "Pd", "Pd", "Pd", "Pd", "Pd", "Te", "Te", "Te", "Te", "Te", "Te", "Pd", "Pd", "Pd", "Pd", "Pd", "Pd", "Te", "Te", "Te", "Te", "Te", "Te"], "cartesian_positions_angstrom": [[-4.579, 4.419, -16.372], [-4.576, 1.471, -16.36], [-0.483, 4.411, -16.251], [-0.484, 1.469, -16.252], [-8.679, 4.417, -16.265], [-8.681, 1.468, -16.265], [-10.657, 0.039, -15.027], [-6.582, 0.036, -15.071], [-2.587, 0.029, -15.065], [-4.571, 2.955, -14.144], [-12.13, 2.939, -14.074], [-9.162, 2.942, -14.085], [-10.634, 1.684, -10.974], [-1.526, 1.685, -10.97], [-7.591, 1.685, -10.971], [-4.558, 1.686, -10.963], [-10.634, 4.204, -10.954], [-1.526, 4.204, -10.95], [-7.591, 4.204, -10.95], [-4.558, 4.203, -10.942], [-9.11, 2.942, -10.716], [-0.006, 2.942, -10.717], [-3.039, 2.942, -10.709], [-6.078, 2.942, -10.709], [-10.634, 0.045, -10.078], [-1.523, 0.045, -10.078], [-7.593, 0.045, -10.079], [-4.558, 0.046, -10.074], [-12.154, 0.059, -9.019], [-9.114, 0.059, -9.02], [-3.039, 0.059, -9.014], [-6.077, 0.059, -9.014], [-9.115, 2.918, -8.821], [-12.154, 2.918, -8.821], [-3.039, 2.918, -8.814], [-6.077, 2.918, -8.814], [-10.634, 2.951, -7.801], [-1.518, 2.951, -7.797], [-7.597, 2.951, -7.796], [-4.558, 2.951, -7.794], [-0.0, 5.768, -7.061], [-9.115, 5.768, -7.061], [-3.038, 5.766, -7.058], [-6.077, 5.766, -7.058], [-10.634, 4.568, -6.957], [-1.518, 4.568, -6.952], [-7.597, 4.568, -6.952], [-4.558, 4.568, -6.95], [-10.634, 1.347, -6.869], [-1.518, 1.346, -6.867], [-7.597, 1.346, -6.867], [-4.558, 1.345, -6.865], [-3.038, 0.164, -5.038], [0.001, 0.164, -5.039], [-9.116, 0.164, -5.039], [-6.077, 0.164, -5.038], [-3.038, 2.77, -4.931], [0.0, 2.77, -4.931], [-9.115, 2.77, -4.931], [-6.076, 2.77, -4.931], [-1.519, 1.561, -4.864], [-10.634, 1.561, -4.864], [-7.596, 1.561, -4.864], [-4.557, 1.561, -4.864], [-3.038, 4.38, -4.054], [0.0, 4.38, -4.054], [-9.115, 4.38, -4.054], [-6.076, 4.38, -4.054], [-1.519, 4.423, -3.02], [-10.634, 4.423, -3.02], [-7.596, 4.423, -3.02], [-4.557, 4.423, -3.02], [-1.519, 1.426, -2.931], [-10.634, 1.426, -2.931], [-7.596, 1.426, -2.931], [-4.557, 1.426, -2.931], [0.0, 1.469, -1.897], [-9.115, 1.469, -1.897], [-6.076, 1.469, -1.897], [-3.038, 1.469, -1.897], [-1.519, 4.288, -1.087], [-10.634, 4.288, -1.087], [-7.596, 4.288, -1.087], [-4.557, 4.288, -1.087], [0.0, 3.079, -1.02], [-9.115, 3.079, -1.02], [-6.076, 3.079, -1.02], [-3.038, 3.079, -1.02], [0.0, 5.69, -0.913], [-9.115, 5.69, -0.913], [-6.076, 5.69, -0.913], [-3.038, 5.69, -0.913], [-1.519, 4.504, 0.913], [-10.634, 4.504, 0.913], [-7.596, 4.504, 0.913], [-4.557, 4.504, 0.913], [-1.519, 1.308, 1.02], [-10.634, 1.308, 1.02], [-7.596, 1.308, 1.02], [-4.557, 1.308, 1.02], [0.0, 0.099, 1.087], [-9.115, 0.099, 1.087], [-6.076, 0.099, 1.087], [-3.038, 0.099, 1.087], [-1.519, 2.918, 1.897], [-10.634, 2.918, 1.897], [-7.596, 2.918, 1.897], [-4.557, 2.918, 1.897], [0.0, 2.961, 2.931], [-9.115, 2.961, 2.931], [-6.076, 2.961, 2.931], [-3.038, 2.961, 2.931], [0.0, 5.772, 3.02], [-9.115, 5.772, 3.02], [-6.076, 5.772, 3.02], [-3.038, 5.772, 3.02], [-10.634, 0.006, 4.054], [-7.596, 0.006, 4.054], [-4.557, 0.006, 4.054], [-1.519, 0.006, 4.054], [0.0, 2.826, 4.864], [-9.115, 2.826, 4.864], [-6.076, 2.826, 4.864], [-3.038, 2.826, 4.864], [-10.634, 1.616, 4.931], [-7.596, 1.616, 4.931], [-4.557, 1.616, 4.931], [-1.519, 1.616, 4.931], [-10.633, 4.222, 5.04], [-7.595, 4.222, 5.04], [-4.558, 4.222, 5.04], [-1.52, 4.222, 5.04], [-12.152, 3.041, 6.866], [-9.113, 3.04, 6.868], [-3.039, 3.04, 6.868], [-6.076, 3.039, 6.87], [0.001, 5.626, 6.952], [-9.112, 5.626, 6.955], [-3.039, 5.626, 6.955], [-6.076, 5.626, 6.959], [-1.519, 4.428, 7.061], [-10.633, 4.428, 7.061], [-7.595, 4.426, 7.063], [-4.557, 4.426, 7.063], [-12.152, 1.435, 7.796], [-3.039, 1.435, 7.798], [-9.113, 1.435, 7.799], [-6.076, 1.435, 7.803], [-1.518, 1.468, 8.816], [-10.633, 1.468, 8.817], [-7.595, 1.468, 8.823], [-4.556, 1.468, 8.823], [-1.518, 4.326, 9.018], [-10.634, 4.326, 9.018], [-7.596, 4.325, 9.022], [-4.556, 4.326, 9.023], [0.0, 4.339, 10.078], [-3.034, 4.339, 10.082], [-9.117, 4.338, 10.081], [-6.076, 4.338, 10.081], [-1.519, 1.443, 10.711], [-10.633, 1.443, 10.712], [-7.6, 1.442, 10.719], [-4.552, 1.443, 10.718], [-12.153, 0.182, 10.947], [-9.12, 0.181, 10.952], [-3.032, 0.182, 10.953], [-6.075, 0.18, 10.956], [0.0, 2.698, 10.967], [-3.032, 2.698, 10.974], [-9.119, 2.698, 10.974], [-6.076, 2.698, 10.978], [-4.556, 1.345, 14.128], [-7.522, 1.34, 14.115], [-12.218, 1.397, 14.187], [-10.145, 4.221, 15.117], [-1.988, 4.228, 15.109], [-6.066, 4.251, 15.072], [-4.09, 5.676, 16.309], [-4.087, 2.819, 16.312], [-8.044, 2.808, 16.297], [-8.044, 5.68, 16.295], [-12.137, 5.683, 16.385], [-12.139, 2.822, 16.437], [-10.085, 1.334, 17.598], [-2.04, 1.336, 17.597], [-6.064, 1.36, 17.671], [-12.139, 4.263, 18.824], [-4.032, 4.25, 18.787], [-8.095, 4.252, 18.79], [-2.047, 2.803, 20.038], [-6.065, 2.802, 20.044], [-10.077, 2.801, 20.038], [-2.052, 5.707, 20.042], [-6.064, 5.706, 20.04], [-10.073, 5.705, 20.046], [-12.141, 1.357, 21.256], [-4.032, 1.35, 21.291], [-8.096, 1.35, 21.297], [-2.043, 4.254, 22.483], [-6.067, 4.257, 22.411], [-10.088, 4.251, 22.485]]}}], "notes_on_the_results": {"notes": ["the search could add or remove atoms at the chemical potentials given, as if from a reservoir, and the interface energy includes what that gained; had the two crystals been their only source, with pure elements left over, the same cells would give 1.28 J/m², or less if those elements reacted in turn", "the valence edge is the highest level on the k-mesh, without spin–orbit coupling, so the gap and the hole barrier may be a little over this method's converged values"]}, "run_times": ["structure search with the learned potential PET-MAD (202 atoms): 1,020 s on 16 vCPUs (AMD EPYC).", "r²SCAN relaxation (202 atoms): 532 s on 16 vCPUs (Intel Xeon).", "r²SCAN single point (202 atoms): 801 s on 16 vCPUs (AMD EPYC)."]}